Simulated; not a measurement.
{"formula": "InNbO4", "space_group": "P2/c", "property": "core-level shift in X-ray photoemission", "of": {"line": "O 1s", "reference": "IrO₂, in space group 136"}, "method": {"name": "r²SCAN without spin–orbit coupling, with a core electron taken out of one atom in a supercell of 48 atoms, and the valence electrons relaxed (ΔSCF). Our own script subtracts the reference crystal's result", "program": "VASP 6.6.1, with our DFT code and pydefect 0.10.1 for a charged supercell's images", "known_error": "In our tests on 16 lines of oxides with a gap, 11 shifts were 0.4 to 1.5 eV above the measured ones, by 1.1 on average, and the others, which were Ti's and those of the narrow-gap Bi₂O₂Se, were up to 0.8 below them."}, "notes": ["The hole leaves the supercell charged. The screening part includes a correction of +0.52 eV for its periodic images, with the electrons' permittivity of 4.6 to 5.1 that our DFT code gives in r²SCAN.", "Counted from the valence band's top, as the known error's measurements of such crystals are too, a shift tells as much of that top as of the atom's charge. Counted from the Fermi level, as most spectra are, the line would lie higher by up to that top's real distance from the conduction band. The top is r²SCAN's, whose error differs between kinds of state, so a small shift between two crystals with unlike tops may be the functional's.", "The sites of O are numbered as the structure lists them, and a value without a site is the mean over its atoms.", "A positive shift is a higher binding energy than the reference's. The initial-state part is from the level's depth in the ground state, and the screening part is positive where the hole is screened less well than in the reference. Satellites, vibrations and surfaces are left out.", "The level's depth is from the crystal's own cell, and the screening part from two runs of the supercell with the same settings, with the hole and without. There the hole's atom is a species of its own, and the others may have softer PAW files.", "The reference was calculated at its measured structure.", "The remaining notes are on the crystal's structure and ground state.", "In a wide-gap oxide of Ti, V, Nb, Ta, Mo or W, the gap in r²SCAN is typically 0 to 15% below the measured edge of absorption, by our tests."], "structure": {"cell": {"a": 4.858, "b": 5.798, "c": 5.153, "beta": 91.02}, "sites": [["In", "2e", 0, 0.1811, 0.25], ["Nb", "2f", 0.5, 0.6782, 0.25], ["O", "4g", 0.2403, 0.1188, 0.5985], ["O", "4g", 0.2851, 0.3974, 0.0615]], "relaxed_in": "r²SCAN", "starting_structure": "a measured one from the Crystallography Open Database"}, "values": {"binding_energy_from_the_valence_band_top_eV": 527.76, "binding_energy_shift_eV": -2.24, "initial_state_part_eV": -3.52, "screening_part_eV": 1.28, "binding_energy_from_the_valence_band_top_by_site_eV": {"O1": 527.83, "O2": 527.69}, "binding_energy_shift_by_site_eV": {"O1": -2.17, "O2": -2.31}, "initial_state_part_by_site_eV": {"O1": -3.44, "O2": -3.6}, "screening_part_by_site_eV": {"O1": 1.27, "O2": 1.29}, "counted_from": "the valence band's top", "reference_counted_from": "the Fermi level"}, "ground_state": {"method": "r²SCAN", "program": "our DFT code", "energy_above_hull_meV_per_atom": 0, "magnetic_order": "none"}, "run_times": {"this_property": ["Our DFT code, r²SCAN DFPT permittivity and Born charges with their ground state (12 atoms, 72 k-points, further k-points of its own for the field's response): 17 s on 4 vCPUs (Intel Xeon 6975P-C).", "pydefect, image-charge correction: 1 s on 4 vCPUs (Intel Xeon).", "Its runs, timed or not, include those on its reference."]}}